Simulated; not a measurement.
{"formula": "LaZn2Al", "space_group": "Amm2", "property": "relaxed structure and formation energy", "method": {"name": "r²SCAN", "program": "dft", "known_error": "On alloys and other crystals with few anions or none in our tests, it missed measured formation enthalpies by 0.05 eV per atom and volumes by 1.5% on average. Its competing phases and elements may have used any of our builds. Put on one zero, their energies agreed within 0.13 meV per atom in nine of ten, but about one magnetic run in fifty ended in another state."}, "notes": ["A learned potential took the relaxation's first steps, and DFT finished it. No distortion of lower symmetry was looked for, except any that an order of spins or orbitals brings, so the crystal may be unstable against one.", "The hull is built from a list of measured and predicted phases of these elements, in the same method. Most of those were relaxed by a learned potential and then loosely by DFT, which in a few left the potential's cell as it was.", "The states at the Fermi level are averaged over about 0.1 eV.", "A label such as La1 counts that element's sites, in the structure's order.", "The formation energy is relative to double hcp La, hcp Zn and fcc Al."], "structure": {"cell": {"a": 6.704, "b": 4.669, "c": 10.553}, "sites": [["La", "2a", 0, 0, 0], ["La", "2b", 0.5, 0, 0.2034], ["Zn", "2a", 0, 0, 0.3011], ["Zn", "2b", 0.5, 0, 0.899], ["Zn", "4c", 0.3127, 0, 0.4817], ["Al", "4c", 0.1941, 0, 0.7184]], "relaxed_in": "r²SCAN", "before_relaxation": {"source": "a calculated one from the Alexandria database", "space_group": "Amm2", "cell": {"a": 6.754, "b": 4.683, "c": 10.602}, "sites": [["La", "2a", 0, 0, 0], ["La", "2b", 0.5, 0, 0.2023], ["Zn", "2a", 0, 0, 0.3002], ["Zn", "2b", 0.5, 0, 0.899], ["Zn", "4c", 0.3104, 0, 0.4806], ["Al", "4c", 0.194, 0, 0.718]]}}, "values": {"formation_energy_eV_per_atom": -0.394, "energy_above_hull_meV_per_atom": 73, "cohesive_energy_eV_per_atom": 3.01, "band_gap_eV": 0.0, "states_at_fermi_level_per_eV_per_atom": 0.3, "unenhanced_sommerfeld_coefficient_mJ_per_K2_per_mol_of_atoms": 0.72, "density_g_per_cm3": 5.96, "volume_Å3_per_atom": 20.65, "magnetic_order": "none", "dimensions_of_bonding": 3, "is_polar": true, "nearest_neighbours_Å": {"Zn–Zn": 2.51, "Al–Al": 2.6, "Zn–Al": 2.62, "La–Al": 3.11, "La–Zn": 3.12}, "neighbours": {"La1": "9 Zn (6 at 3.14, 1 at 3.18 and 2 at 3.52 Å), 6 Al (2 at 3.24 and 4 at 3.53 Å) and 2 La at 3.98 Å", "La2": "4 Al at 3.11 Å, 11 Zn at 3.12 to 3.54 Å and 2 La at 3.98 Å", "Zn1": "4 Al at 2.81 Å, 2 Zn at 2.83 Å and 5 La (2 at 3.14, 1 at 3.18 and 2 at 3.51 Å)", "Zn2": "4 Zn at 2.79 Å, 2 Al at 2.80 Å and 5 La (2 at 3.12, 1 at 3.21 and 2 at 3.52 Å)", "Zn3": "4 Zn (1 at 2.51, 2 at 2.79 and 1 at 2.83 Å), 1 Al at 2.62 Å and 5 La (2 at 3.14, 1 at 3.19 and 2 at 3.54 Å)", "Al": "1 Al at 2.60 Å, 4 Zn (1 at 2.62, 1 at 2.80 and 2 at 2.81 Å) and 5 La (2 at 3.11, 1 at 3.24 and 2 at 3.53 Å)"}, "lowest_mixture_of_other_formulas": [{"formula": "LaZn2Al2", "space_group": "I4/mmm", "share_of_atoms": 0.625, "formation_energy_eV_per_atom": -0.507, "structure_is_from": "the Materials Project"}, {"formula": "LaZn2", "space_group": "Imma", "share_of_atoms": 0.375, "formation_energy_eV_per_atom": -0.4, "structure_is_from": "the Materials Project"}], "energy_above_that_mixture_meV_per_atom": 73}, "notes_on_the_results": {"notes": ["Another structure of this formula, one from Alexandria in space group Cmcm, lies 36 meV per atom below the crystal. That structure has a formation energy of −0.429 eV per atom and 20.6 Å³ per atom, and is listed with 8 atoms in its primitive cell. On its own mesh of k-points, that structure's gap is zero in r²SCAN.", "No lower state came from starting with parallel or opposed spins."]}, "run_times": {"relaxation_and_ground_state": ["The learned potential PET-MAD, first guess at the structure, which DFT may not use (8 atoms): 10 s on 4 vCPUs (AMD EPYC).", "r²SCAN single point, 7 runs (8 atoms): from 14 s (192 k-points, light settings) to 39 s (192 k-points, spin-polarised, light settings) on 4 vCPUs (Intel Xeon), summing to 3.5 min.", "r²SCAN single point, 4 runs (16 atoms, 96 k-points, spin-polarised, light settings): 12 to 34 s each on 16 vCPUs (Intel Xeon), summing to 70 s.", "r²SCAN relaxation (8 atoms, 240 k-points, 6 steps): 20 s on 16 vCPUs (Intel Xeon).", "r²SCAN single point with band energies (8 atoms, 300 k-points, bands at 262 k-points): 26 s on 16 vCPUs (Intel Xeon).", "Together these used 46 vCPU-minutes."]}}